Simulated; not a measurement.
{"formula": "Y2CuZn3Al4", "space_group": "P-4m2", "property": "optical response and colour of a metal", "method": {"name": "r²SCAN", "program": "dft", "known_error": "In our tests on 21 metals, its reflectance near 633 nm missed the measured one by 4 percentage points in the median, but by 19 to 28 in copper, TiN and AuAl₂, and in an earlier test by 38 in VN."}, "notes": ["The spectrum is that of independent particles, without local fields or spin–orbit coupling. The free electrons' damping isn't calculated, but taken as 0.1 eV. The transitions between bands are smeared by 0.1 eV, and their lifetimes, which would smooth peaks and dips, are left out.", "A reflectance is a flat surface's at normal incidence, and the colour is that of its mirror reflection in daylight. They and ε are means over polarisations. The film is free-standing and has that mean ε, and the sunlight is AM1.5G. The sphere is far smaller than the wavelength, and a value for a range is a mean over photon energy. The dip is the lowest clear local minimum from 390 to 750 nm, and its place is only rough.", "The lowest plasmon is taken as the first energy at which ε₁ rises through zero with an ε₂ under 2, or under 5 if that zero is sharp. The strongest peak of energy loss can lie far higher. Over 8 eV ε₁ often grazes zero, so the plasmon can be many eV wide, and another zero could have counted. Its energy hasn't been tested against measurement."], "values": {"unscreened_plasma_energy_of_free_electrons_eV": 5.15, "least_unscreened_plasma_energy_over_polarisations_eV": 5.0, "polarisation_of_plasmon_and_onset": "none, as they are those of the mean ε", "lowest_plasmon_eV": 13.9, "interband_onset_eV": null, "reflectance_percent": {"450 nm": 54, "550 nm": 54, "633 nm": 52, "650 nm": 52}, "permittivity_at_633_nm": {"ε1": 3.1, "ε2": 21}, "dip_in_reflectance": {"wavelength_nm": 660, "reflectance_percent": 51}, "interband_ε2": {"0.5 eV": 47, "0.75 eV": 25, "1 eV": 21, "1.25 eV": 21, "1.5 eV": 24, "2 eV": 21, "3 eV": 17, "5 eV": 7.4}, "colour_CIELAB": {"L*": 78, "a*": 0, "b*": 0, "C*": 0}, "sunlight_absorbed_by_an_opaque_piece_percent": 41, "daylight_through_a_10_nm_film_percent": 21, "width_of_hyperbolic_range_eV": 0.0, "absorption_of_a_small_sphere_in_water_um2_per_um3": {"400 to 700 nm": 13, "700 to 1350 nm": 6.1}, "mean_interband_ε2_from_800_to_2500_nm": 25}, "structure": {"cell": {"a": 4.123, "c": 10.569}, "sites": [["Y", "2g", 0, 0.5, 0.2439], ["Cu", "1a", 0, 0, 0], ["Zn", "1b", 0.5, 0.5, 0], ["Zn", "2g", 0, 0.5, 0.6432], ["Al", "1c", 0.5, 0.5, 0.5], ["Al", "1d", 0, 0, 0.5], ["Al", "2g", 0, 0.5, 0.8732]], "relaxed_in": "r²SCAN", "starting_structure": "a calculated one from the Alexandria database"}, "ground_state": {"method": "r²SCAN", "program": "dft", "energy_above_hull_meV_per_atom": 41, "magnetic_order": "none"}, "notes_on_the_results": {"notes": ["The free electrons' plasma energy is 5.15 eV (5.2 across c and 5.0 along c). The mean ε₁ first rises through zero at 1.28 eV, but with an ε₂ of 23 that is too damped to count as a plasmon. The lowest zero that is sharp, or has little loss, is the plasmon at 13.90 eV.", "The mean ε₂ of the transitions between bands is already over 1 at 0.3 eV, the lowest energy that is looked at, so no onset is given. A clear window, in which it stays under 1 just above the plasmon, is looked for only where the plasmon lies under 5 eV.", "The absorption of a small sphere of it in water has no strong, clear peak between 0.5 and 5 eV, but rises to 64 μm² per μm³ by 5 eV. The sphere's plasmon needs ε₁ near −3.5 and a small ε₂.", "From 2.32 eV to 2.60 eV, ε₁ is negative for one polarisation and positive for another, and that is the widest of several such stretches. But to count as hyperbolic it has to be larger in size than ε₂ in both, and no such range is 0.05 eV wide. Within that stretch it comes nearest at 2.52 eV, where ε is −0.64 + 20i across c and 0.34 + 18i along c."]}, "run_times": {"this_property": ["r²SCAN single point with independent-particle optics (10 atoms, 324 k-points, 162-point k-mesh for the optics, 109 bands, k·p interpolation between the k-points): 87 s on 4 vCPUs (AMD EPYC)."]}}